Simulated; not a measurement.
{"material": "Mg(0001) on TiAl-ended Ti₃AlN(111) (antiperovskite structure)", "family": "metal films on conducting carbides and nitrides", "design": {"metal": "Mg(0001)", "substrate": "Ti3AlN(111):TiAl"}, "interface": "Mg(0001) on TiAl-ended Ti₃AlN(111) (antiperovskite structure)", "metal_structure": "hcp", "model": "A clean film on a clean face, at 0 K. It is strained to a common cell with at least six of its atoms to a layer, and never to a smaller one or a multiple of that, even where the two lattices match, so it usually meets the face at many different sites. The work of adhesion is the work to part them, or twice the metal's surface energy if that is less. The contact angle follows from it by the Young–Dupré equation.", "method": "r²SCAN+rVV10 with PAW at 450 eV, in the DFT code. The learned potential PET-MAD searched for the face's reconstruction and the film's placing, and DFT relaxed the lowest that it found, with the ceramic's lower half held and the film's outer layers rigid. There is no dipole correction. Each material's crystal and surface energy, and an insulator's band edges, were calculated once beforehand, and aren't among this design's timed runs.", "check_against_measurements": {"summary": "The work of adhesion was compared with published wetting, mostly read at second hand (Samsonov 1980, Xiao 1996, Nicholas 1998, Frage 2002, and others). Nearly all is of liquid drops, whose works were divided by 0.78, the median ratio of the liquids' measured tensions to the calculated surface energies. Only six pairs on these crystals were scored, too few for a verdict. Changes between Ag, Cu, Co and Ni on TiN were 0.89 J/m² off, against 1.68 for predicting none. The one change of substrate was 2.7 J/m² off, against a single doubtful angle for Co on ZrN, so the least change is supported only for a change of metal. On TiN and TiC, Ag, Cu, Co and Sn came out 0.5 to 1.2 J/m² too high. Pairs that reacted in the laboratory or were disputed were left out, though some are allowed here, such as Co on TiC. The angle was not scored, and the height is unchecked. Those six are all on the rock salt structure. Two that were found later, Cu on Mo₂C and Ag on Ti₂SnC, were missed by 0.1 and 0.2 J/m². The second was calculated to wet fully, so its value is just twice silver's surface energy. The other structures are unchecked, as are films of Sb, Bi and compounds.", "properties": {"work of adhesion": {"bar": "missed, with an error in a change of 1.30 J/m² where at most 0.45 was allowed, on 4 independent changes where 8 were needed", "least_change_taken_as_resolved": "1.5 J/m²"}}}, "warnings": ["This face's ending names its highest atoms, or an ionic crystal's highest cation, which needn't make up its whole outer plane."], "work_of_adhesion_J_per_m2": 1.33, "work_to_part_J_per_m2": 2.41, "work_to_part_before_sides_relax_J_per_m2": 2.57, "work_to_part_by_PET_MAD_J_per_m2": 2.02, "given_back_as_sides_relax_J_per_m2": {"film": 0.06, "ceramic": 0.1}, "contact_angle_degrees": 0, "metal_surface_energy_J_per_m2": 0.66, "ceramic_surface_energy_mean_of_both_faces_J_per_m2": 2.46, "first_layer_above_highest_ceramic_atom_angstrom": 2.45, "first_layer_to_nearest_ceramic_atom": {"Mg–Ti": {"least_angstrom": 2.85, "mean_angstrom": 2.99, "film_atoms": 13, "film_atoms_near_the_least": 12, "near_means_within_angstrom": 0.35}, "Mg–Al": {"least_angstrom": 2.66, "mean_angstrom": 3.36, "film_atoms": 13, "film_atoms_near_the_least": 7, "near_means_within_angstrom": 0.35}, "Mg–N": {"least_angstrom": 3.79, "mean_angstrom": 4.3, "film_atoms": 13, "film_atoms_near_the_least": 6, "near_means_within_angstrom": 0.35}}, "in_the_top_angstrom_of_a_cell_of_the_bare_face": "1 Al and 3 Ti", "area_angstrom2": 116.7, "film_principal_strains": [0.0113, 0.0113], "angle_as_laid_between_film_shortest_in_plane_bond_and_face_shortest_repeat_degrees": 13.9, "k_mesh": [3, 3, 1], "crystals": ["Ti₃AlN is indexed in Pm-3m, with a = 4.105 Å, as DFT relaxed it. It started from the Materials Project's entry mp-10675, which PET-MAD relaxed first."], "structure_relaxed_by_PET_MAD": {"cell_angstrom": [[11.61, 0.0, 0.0], [-5.805, 10.054, 0.0], [0.0, 0.0, 29.313]], "elements": ["Ti", "Ti", "Ti", "Ti", "Ti", "Ti", "Ti", "Ti", "Ti", "Ti", "Ti", "Ti", "Al", "Al", "Al", "Al", "N", "N", "N", "N", "Ti", "Ti", "Ti", "Ti", "Ti", "Ti", "Ti", "Ti", "Ti", "Ti", "Ti", "Ti", "Al", "Al", "Al", "Al", "N", "N", "N", "N", "Ti", "Ti", "Ti", "Ti", "Ti", "Ti", "Ti", "Ti", "Ti", "Ti", "Ti", "Ti", "Al", "Al", "Al", "Al", "N", "N", "N", "N", "Ti", "Ti", "Ti", "Ti", "Ti", "Ti", "Ti", "Ti", "Ti", "Ti", "Ti", "Ti", "Al", "Al", "Al", "Al", "N", "N", "N", "N", "Mg", "Mg", "Mg", "Mg", "Mg", "Mg", "Mg", "Mg", "Mg", "Mg", "Mg", "Mg", "Mg", "Mg", "Mg", "Mg", "Mg", "Mg", "Mg", "Mg", "Mg", "Mg", "Mg", "Mg", "Mg", "Mg", "Mg", "Mg", "Mg", "Mg", "Mg", "Mg", "Mg", "Mg", "Mg", "Mg", "Mg", "Mg", "Mg", "Mg", "Mg", "Mg", "Mg", "Mg", "Mg", "Mg", "Mg", "Mg", "Mg", "Mg", "Mg", "Mg"], "positions_angstrom": [[-0.033, 8.241, 13.604], [2.992, 3.366, 13.499], [5.854, 8.511, 13.451], [8.575, 3.401, 13.496], [1.403, 5.773, 13.502], [4.434, 0.744, 13.467], [7.131, 5.969, 13.619], [10.244, 0.92, 13.504], [-1.59, 5.835, 13.451], [1.591, 0.886, 13.626], [4.278, 5.957, 13.497], [7.268, 0.728, 13.503], [-2.9, 8.375, 13.327], [-0.014, 3.363, 13.533], [2.918, 8.394, 13.534], [5.788, 3.345, 13.532], [-0.026, 6.676, 12.342], [2.93, 1.668, 12.346], [5.788, 6.738, 12.341], [8.702, 1.68, 12.384], [-2.93, 10.064, 11.135], [-0.019, 5.031, 11.156], [2.957, 10.065, 11.174], [5.788, 4.998, 11.212], [-1.43, 7.552, 11.127], [1.43, 2.538, 11.21], [4.365, 7.555, 11.152], [7.231, 2.459, 11.167], [-4.353, 7.51, 11.129], [-1.49, 2.559, 11.171], [1.482, 7.54, 11.212], [4.354, 2.49, 11.156], [11.626, 0.034, 11.147], [8.671, 5.027, 11.144], [5.821, -0.029, 11.152], [2.901, 5.028, 11.155], [-2.903, 8.38, 9.949], [-0.003, 3.349, 9.968], [2.9, 8.384, 9.968], [5.805, 3.351, 9.969], [-2.902, 6.703, 8.767], [0.0, 1.676, 8.767], [2.902, 6.703, 8.767], [5.805, 1.676, 8.767], [-4.354, 9.216, 8.767], [-1.451, 4.189, 8.767], [1.451, 9.216, 8.767], [4.354, 4.189, 8.767], [-1.451, 9.216, 8.767], [1.451, 4.189, 8.767], [4.354, 9.216, 8.767], [7.256, 4.189, 8.767], [-0.0, 6.703, 8.767], [2.902, 1.676, 8.767], [5.805, 6.703, 8.767], [8.707, 1.676, 8.767], [11.608, 0.002, 7.55], [8.706, 5.029, 7.55], [5.803, 0.002, 7.55], [2.901, 5.029, 7.55], [-0.002, 8.417, 6.321], [2.9, 3.389, 6.321], [5.803, 8.417, 6.321], [8.705, 3.389, 6.321], [1.477, 5.852, 6.323], [4.38, 0.824, 6.323], [7.282, 5.852, 6.323], [10.185, 0.824, 6.323], [-1.483, 5.851, 6.322], [1.419, 0.824, 6.322], [4.322, 5.851, 6.322], [7.224, 0.824, 6.322], [-2.904, 8.381, 6.433], [-0.002, 3.354, 6.433], [2.901, 8.381, 6.433], [5.803, 3.354, 6.433], [-0.003, 6.707, 5.5], [2.899, 1.68, 5.5], [5.802, 6.707, 5.5], [8.704, 1.68, 5.5], [4.277, 12.936, 16.012], [6.161, 10.485, 16.153], [7.294, 13.855, 16.002], [8.143, 5.201, 16.155], [8.656, 8.429, 15.989], [9.304, 11.584, 16.099], [16.271, 4.482, 16.002], [11.111, 6.289, 16.094], [11.718, 9.534, 16.142], [12.757, 12.381, 16.011], [14.083, 6.889, 16.005], [3.18, 9.962, 16.02], [5.61, 7.363, 16.092], [4.612, 11.251, 18.691], [6.887, 8.887, 18.676], [7.68, 12.042, 18.657], [2.429, 13.549, 18.69], [9.147, 6.654, 18.671], [9.956, 9.726, 18.67], [10.871, 12.764, 18.604], [11.315, 4.339, 18.598], [12.29, 7.463, 18.659], [13.136, 10.512, 18.689], [14.466, 5.071, 18.628], [15.411, 8.163, 18.6], [6.018, 5.76, 18.661], [4.19, 13.067, 21.25], [6.423, 10.747, 21.25], [7.316, 13.84, 21.25], [7.762, 5.333, 21.25], [8.656, 8.426, 21.25], [9.549, 11.52, 21.25], [16.247, 4.559, 21.25], [10.888, 6.106, 21.25], [11.781, 9.2, 21.25], [12.674, 12.294, 21.25], [14.014, 6.88, 21.25], [3.297, 9.973, 21.25], [5.53, 7.653, 21.25], [4.637, 11.262, 23.813], [6.869, 8.942, 23.813], [7.762, 12.036, 23.813], [2.404, 13.583, 23.813], [9.102, 6.622, 23.813], [9.995, 9.716, 23.813], [10.888, 12.809, 23.813], [11.335, 4.302, 23.813], [12.228, 7.395, 23.813], [13.121, 10.489, 23.813], [14.46, 5.075, 23.813], [15.354, 8.169, 23.813], [5.976, 5.848, 23.813]]}, "structure_relaxed_by_DFT": {"cell_angstrom": [[11.61, 0.0, 0.0], [-5.805, 10.054, 0.0], [0.0, 0.0, 29.313]], "elements": ["Ti", "Ti", "Ti", "Ti", "Ti", "Ti", "Ti", "Ti", "Ti", "Ti", "Ti", "Ti", "Al", "Al", "Al", "Al", "N", "N", "N", "N", "Ti", "Ti", "Ti", "Ti", "Ti", "Ti", "Ti", "Ti", "Ti", "Ti", "Ti", "Ti", "Al", "Al", "Al", "Al", "N", "N", "N", "N", "Ti", "Ti", "Ti", "Ti", "Ti", "Ti", "Ti", "Ti", "Ti", "Ti", "Ti", "Ti", "Al", "Al", "Al", "Al", "N", "N", "N", "N", "Ti", "Ti", "Ti", "Ti", "Ti", "Ti", "Ti", "Ti", "Ti", "Ti", "Ti", "Ti", "Al", "Al", "Al", "Al", "N", "N", "N", "N", "Mg", "Mg", "Mg", "Mg", "Mg", "Mg", "Mg", "Mg", "Mg", "Mg", "Mg", "Mg", "Mg", "Mg", "Mg", "Mg", "Mg", "Mg", "Mg", "Mg", "Mg", "Mg", "Mg", "Mg", "Mg", "Mg", "Mg", "Mg", "Mg", "Mg", "Mg", "Mg", "Mg", "Mg", "Mg", "Mg", "Mg", "Mg", "Mg", "Mg", "Mg", "Mg", "Mg", "Mg", "Mg", "Mg", "Mg", "Mg", "Mg", "Mg", "Mg", "Mg"], "positions_angstrom": [[-0.004, 8.26, 13.573], [3.02, 3.383, 13.458], [5.886, 8.508, 13.42], [8.524, 3.408, 13.479], [1.404, 5.735, 13.46], [4.423, 0.717, 13.43], [7.149, 5.94, 13.572], [10.28, 0.948, 13.473], [-1.592, 5.844, 13.417], [1.569, 0.884, 13.582], [4.253, 5.975, 13.45], [7.28, 0.688, 13.484], [-2.894, 8.37, 13.284], [-0.031, 3.38, 13.515], [2.95, 8.4, 13.519], [5.774, 3.319, 13.517], [-0.018, 6.682, 12.328], [2.927, 1.672, 12.328], [5.79, 6.733, 12.326], [8.704, 1.681, 12.387], [-2.94, 10.067, 11.096], [-0.022, 5.057, 11.097], [2.979, 10.073, 11.135], [5.775, 4.977, 11.194], [-1.419, 7.562, 11.091], [1.416, 2.56, 11.196], [4.391, 7.554, 11.097], [7.223, 2.437, 11.135], [-4.349, 7.502, 11.092], [-1.51, 2.582, 11.133], [1.511, 7.544, 11.197], [4.336, 2.479, 11.098], [11.629, 0.04, 11.18], [8.66, 5.028, 11.18], [5.823, -0.036, 11.184], [2.9, 5.028, 11.173], [-2.902, 8.379, 9.938], [-0.007, 3.351, 9.956], [2.903, 8.386, 9.956], [5.805, 3.347, 9.957], [-2.902, 6.703, 8.767], [0.0, 1.676, 8.767], [2.902, 6.703, 8.767], [5.805, 1.676, 8.767], [-4.354, 9.216, 8.767], [-1.451, 4.189, 8.767], [1.451, 9.216, 8.767], [4.354, 4.189, 8.767], [-1.451, 9.216, 8.767], [1.451, 4.189, 8.767], [4.354, 9.216, 8.767], [7.256, 4.189, 8.767], [0.0, 6.703, 8.767], [2.902, 1.676, 8.767], [5.805, 6.703, 8.767], [8.707, 1.676, 8.767], [11.608, 0.002, 7.55], [8.706, 5.029, 7.55], [5.803, 0.002, 7.55], [2.901, 5.029, 7.55], [-0.002, 8.417, 6.321], [2.9, 3.389, 6.321], [5.803, 8.417, 6.321], [8.705, 3.389, 6.321], [1.477, 5.852, 6.323], [4.38, 0.824, 6.323], [7.282, 5.852, 6.323], [10.185, 0.824, 6.323], [-1.483, 5.851, 6.322], [1.419, 0.824, 6.322], [4.322, 5.851, 6.322], [7.224, 0.824, 6.322], [-2.904, 8.381, 6.433], [-0.002, 3.354, 6.433], [2.901, 8.381, 6.433], [5.803, 3.354, 6.433], [-0.003, 6.707, 5.5], [2.899, 1.68, 5.5], [5.802, 6.707, 5.5], [8.704, 1.68, 5.5], [4.274, 12.94, 15.989], [6.168, 10.499, 16.134], [7.291, 13.852, 15.978], [8.13, 5.2, 16.141], [8.646, 8.431, 15.938], [9.333, 11.602, 16.068], [16.267, 4.484, 15.976], [11.106, 6.262, 16.068], [11.721, 9.53, 16.131], [12.758, 12.38, 15.999], [14.072, 6.901, 15.977], [3.185, 9.964, 15.997], [5.572, 7.38, 16.063], [4.611, 11.254, 18.658], [6.889, 8.888, 18.646], [7.685, 12.037, 18.626], [2.43, 13.541, 18.662], [9.145, 6.652, 18.642], [9.957, 9.719, 18.642], [10.88, 12.761, 18.576], [11.317, 4.329, 18.572], [12.29, 7.458, 18.63], [13.145, 10.509, 18.659], [14.47, 5.068, 18.609], [15.406, 8.165, 18.574], [6.022, 5.759, 18.628], [4.197, 13.061, 21.195], [6.429, 10.741, 21.195], [7.322, 13.835, 21.195], [7.769, 5.327, 21.195], [8.662, 8.421, 21.195], [9.555, 11.514, 21.195], [16.253, 4.554, 21.195], [10.895, 6.101, 21.195], [11.788, 9.194, 21.195], [12.681, 12.288, 21.195], [14.02, 6.874, 21.195], [3.304, 9.968, 21.195], [5.536, 7.647, 21.195], [4.643, 11.257, 23.758], [6.876, 8.936, 23.758], [7.769, 12.03, 23.758], [2.41, 13.577, 23.758], [9.108, 6.616, 23.758], [10.002, 9.71, 23.758], [10.895, 12.804, 23.758], [11.341, 4.296, 23.758], [12.234, 7.39, 23.758], [13.127, 10.483, 23.758], [14.467, 5.069, 23.758], [15.36, 8.163, 23.758], [5.983, 5.843, 23.758]]}, "work_of_adhesion_is_capped": "The calculated work to part is larger than the metal's own work of cohesion, so the work of adhesion is the latter. The work to part is the interface's, and a margin of under about 0.1 J/m² doesn't settle which would break first.", "run_times": ["search of a film's placings with PET-MAD (132 atoms): 105 s on 16 vCPUs (AMD EPYC).", "r²SCAN+rVV10 relaxation of a slab, 5 runs (52 to 132 atoms): 81 to 794 s each on 16 vCPUs (AMD EPYC, Intel Xeon)."]}